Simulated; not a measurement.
{"film": "amorphous Y₂O₃", "guest": "V", "charge": "+3", "method": "Plane-wave PAW DFT in our DFT code, at Γ, in fixed periodic cells with one added atom of the guest. Many starts were proposed by a learned potential, and r²SCAN found every structure here, with a cutoff of 330 eV, coarse grids and a held total spin. Energies are single points at those structures, with a free spin and the program's search for lower electronic states, in r²SCAN, r²SCAN+rVV10 and PBEsol at 570 eV, and in HSE06 and DD-PBE0 at 510 eV. (The cutoffs are smooth, and the program's warnings quote their upper ends, 10% higher.) Another method may prefer another site, spin or path than r²SCAN's. DD-PBE0 is PBE0 with 1/ε∞ of exact exchange, here 0.26. A full shell with a wide gap was tested for a magnetic state only in r²SCAN. There is no spin–orbit coupling, and no thermal or zero-point term. A cell's highest filled and lowest empty Kohn–Sham levels are given where they lie at the guest, shifted for its images, which can put them outside the gap.", "cells": "The film is modelled by 6 periodic cells, with no surface, which were chosen from 12 for a low energy and a wide gap. First the learned potential PET-MAD-S 1.6 quenched them from the melt at a median rate of about 600 K/ps, with springs to keep hot anions from pairing. r²SCAN, in an earlier build of our DFT code, then aged each by keeping whichever of over 100 local disturbances lowered it, and r²SCAN+rVV10 relaxed it to zero stress. This record uses 1 of them. Cell 1 is left out, as its film partly crystallised during the searches.", "check_against_measurements": "This film and charge haven't been checked. In the method's main check, which it missed, singly charged ions' barriers in SiO₂ and As₂Se₃ were about a quarter too low. Six looser comparisons were from 56% too low to 31% too high, and four disputed or doubtful measurements were missed by factors of 2 to 9.", "known_errors": "Cells' barriers scatter by a median 21% of their mean. A missed chain leaves a barrier too high, and a missed site too low. Searched twice as hard from another seed, 11 barriers under 2.8 eV moved by a mean of 7% (37% at worst). Higher ones are usually too high: 11 moved by a mean of 12% (39% at worst), mostly downwards. The RPA, at r²SCAN's structures, differed from 113 full shells' barriers by a mean of 4%, and VASP's r²SCAN from 14 barriers by 1%. In cells four times as large, 9 barriers at charge +1 moved by a mean of 1.4%, and 3 other saddles weren't found again. Real films have rarer and deeper traps, and other defects, than a few small cells do.", "film_alone": {"atoms_in_a_cell": {"O": 63, "Y": 42}, "density_g_per_cm3": 5.19, "r²SCAN_permittivity_at_Γ_as_a_median_of_three_cells": {"static": 17.87, "optical": 3.85}, "gap_at_Γ_eV": {"r²SCAN": 4.22, "r²SCAN+rVV10": 4.15, "PBEsol": 3.64, "HSE06": 5.21, "DD-PBE0": 6.03}}, "definitions": "A cell's barrier is the highest top on the lowest chain of hops found that takes the guest from its lowest site to a site at least 10 Å away, and counts from the lowest site. The search, in r²SCAN, pulled the guest from the low sites in many directions, ran elastic bands between some of them, converged the saddles that mattered, and relaxed to both sides of each. The other methods were run only at the first site and r²SCAN's one or two highest tops, so they can miss their own highest. It's that atom's own barrier, with no field and no other defect. The charge is the whole cell's, and the barrier has no correction for its images. The film's strain energy is that of its atoms as they stand, with the guest taken away, over the untouched film. Its lasting change compares the last site with the first, each emptied and relaxed. Two of the film's atoms count as bonded up to 0.33 Å over their covalent radii's sum, unless both are Si, Ge, B or P and they share two or more N, O or C neighbours. A bond is listed as broken or made only if their distance also changes by over 0.5 Å, and a metal's contacts with metals, Si or Ge aren't listed.", "this_charge's_mean_energy_over_the_stablest_at_mid-gap_eV": {"r²SCAN": 0.0, "HSE06": 0.0}, "methods_spread_percent_of_r²SCAN's": 9, "by_cell": {"cell 2": {"search": "13 paths that a learned potential proposed, 365 pulls and 20 bands met 311 sites and 56 converged saddles, in 27,884 force calls, of which the last 3,822 gained little or nothing. It had gone on from a lower site that was found after it first ended.", "r²SCAN": {"lowest_site": {"film's_bonds_changed": {"broken": {"Y–O": 45}, "made": {"Y–O": 47}}, "neighbours_Å": "O 1.91, O 1.93, O 1.99, O 2.00, O 2.08", "guest's_Bader_charge_e": 1.82, "cell's_moment_μB": 2.0, "guest's_Hirshfeld_moment_μB": 1.67, "highest_filled_level": {"over_the_film's_valence_edge_eV": 1.46, "share_on_the_guest": 0.69}, "lowest_empty_level": {"over_the_film's_valence_edge_eV": 3.0, "share_on_the_guest": 0.72}, "film's_strain_energy_eV": 4.67, "atoms_within_3.6_Å_of_the_guest_xyz": "O -1.26 0.56 -1.32; O -0.95 -1.20 1.18; O 1.33 0.44 1.41; O 0.99 -1.54 -0.82; O 1.44 1.12 -0.99; Y -0.04 -0.85 -2.78; Y -0.24 0.36 2.93; Y 2.69 -1.28 0.65; Y -0.25 -3.11 0.20; Y 2.13 2.46 0.57; O -2.04 1.57 2.14; O -1.57 -2.40 -1.84; Y 0.38 2.50 -2.33"}, "highest_top": {"distance_from_the_lowest_site_Å": 8.1, "film's_bonds_changed_since_then": {"broken": {"Y–O": 25}, "made": {"Y–O": 23}}, "neighbours_Å": "O 1.86, O 1.93, O 2.01, O 2.17, O 2.46, Y 2.63", "guest's_Bader_charge_e": 1.78, "cell's_moment_μB": 2.0, "guest's_Hirshfeld_moment_μB": 1.69, "highest_filled_level": {"over_the_film's_valence_edge_eV": 1.06, "share_on_the_guest": 0.69}, "lowest_empty_level": {"over_the_film's_valence_edge_eV": 2.55, "share_on_the_guest": 0.72}, "film's_strain_energy_eV": 7.86, "atoms_within_3.6_Å_of_the_guest_xyz": "O -0.81 1.56 -0.60; O 1.78 0.27 -0.69; O -1.62 -0.75 0.91; O -1.07 -1.09 -1.54; O 0.95 -1.56 1.64; Y -0.55 -2.57 0.08; O 1.63 1.29 1.88; Y 0.80 2.67 0.38; Y -2.81 0.30 -1.10; O 1.35 -2.88 -0.76; Y 0.42 0.05 3.30; O -1.10 1.73 2.73; Y 3.15 -0.26 1.29; Y 2.58 -1.46 -2.02"}, "hops": [{"top_eV": 2.93, "top_is": "the highest point of a pull or a band, as no saddle converged", "neighbours_at_the_top_Å": "O 1.83, O 1.91, O 1.93, O 2.11, O 2.11", "next_site_eV": 0.59, "neighbours_there_Å": "O 1.84, O 1.96, O 1.98, O 2.00, O 2.05", "guest_moves_Å": 0.1, "film's_largest_move_Å": 1.5, "lesser_sites_passed": 1}, {"top_eV": 3.51, "top_is": "the highest point of a pull or a band, as no saddle converged", "neighbours_at_the_top_Å": "O 1.83, O 1.85, O 1.91, O 2.16, O 2.35", "next_site_eV": 0.23, "neighbours_there_Å": "O 1.90, O 1.90, O 1.94, O 2.01, O 2.17", "guest_moves_Å": 3.7, "film's_largest_move_Å": 2.2, "lesser_sites_passed": 6}, {"top_eV": 4.07, "top_is": "the highest point of a pull or a band, as no saddle converged", "neighbours_at_the_top_Å": "O 1.78, O 1.84, O 1.89, O 2.21", "next_site_eV": 0.95, "neighbours_there_Å": "O 1.88, O 1.94, O 1.98, O 1.98, O 2.11", "guest_moves_Å": 3.2, "film's_largest_move_Å": 2.4, "lesser_sites_passed": 2}, {"top_eV": 4.29, "top_is": "the highest point of a pull or a band, as no saddle converged", "neighbours_at_the_top_Å": "O 1.86, O 1.93, O 2.01, O 2.17, O 2.46, Y 2.63", "next_site_eV": 0.24, "neighbours_there_Å": "O 1.94, O 2.00, O 2.06, O 2.10, O 2.14, O 2.16", "guest_moves_Å": 3.5, "film's_largest_move_Å": 1.9}, {"top_eV": 2.98, "top_is": "the highest point of a pull or a band, as no saddle converged", "neighbours_at_the_top_Å": "O 1.88, O 1.88, O 1.89, O 2.27, O 2.35, O 2.36, Y 2.80", "next_site_eV": 0.89, "neighbours_there_Å": "O 1.86, O 1.89, O 1.89, O 2.04, O 2.34", "guest_moves_Å": 1.8, "film's_largest_move_Å": 1.5}, {"top_eV": 3.77, "top_is": "the highest point of a pull or a band, as no saddle converged", "neighbours_at_the_top_Å": "O 1.84, O 1.87, O 1.97, O 2.11, O 2.21, Y 2.75", "next_site_eV": 1.52, "neighbours_there_Å": "O 1.92, O 2.02, O 2.06, O 2.11, O 2.14, O 2.15", "guest_moves_Å": 3.6, "film's_largest_move_Å": 2.6}], "film's_bonds_changed_at_the_end": {"broken": {"Y–O": 34}, "made": {"Y–O": 33}}, "lasting_change_in_the_film_eV": 0.69}}}, "doubts": ["Some of these results are doubtful; see the notes after them."], "notes_on_the_results": {"doubts": ["The highest top in cell 2 is the highest point of a pull or a band, as no saddle converged, so it's rough, and more often too high than too low."]}, "run_times": ["further relaxations at one charge, in r²SCAN at the searches' cutoff, in our DFT code (106 atoms): 149 s on one H100.", "a stretch of the search for hops, in r²SCAN at the searches' cutoff, in our DFT code, 4 runs (106 atoms): 811 to 3,089 s each on one H100.", "searches for saddles and their ends with a learned potential, and not DFT, 4 runs (106 atoms): 659 to 823 s each on one shared H100.", "saddles from proposed paths, in r²SCAN at the searches' cutoff, in our DFT code, 2 runs (106 atoms): 295 to 465 s each on one H100.", "bands that could complete a lower chain, in r²SCAN at the searches' cutoff, in our DFT code (106 atoms): 131 s on one H100.", "relaxations of the film with the guest taken out, in r²SCAN at the searches' cutoff, in our DFT code, 2 runs (105 atoms): 302 to 525 s each on 4 vCPUs (AMD EPYC 9755).", "single points in r²SCAN, with the search for lower states, in our DFT code, 5 runs (105 to 106 atoms): 72 to 1,505 s each on 8 vCPUs (AMD EPYC 9755).", "single points in r²SCAN, then r²SCAN+rVV10, then PBEsol, with the search for lower states, in our DFT code, 2 runs (106 atoms): 414 to 460 s each on 8 vCPUs (AMD EPYC 9755).", "single points in HSE06, then DD-PBE0, with the search for lower states, in our DFT code, 2 runs (106 atoms): 41 to 45 s each on one H100."]}